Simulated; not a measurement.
{"formula": "Eu3GdO4Cl4", "space_group": "Pmm2", "property": "magnetic ground state among collinear orders", "method": {"name": "r²SCAN", "program": "dft", "known_error": "On compounds whose moments are Eu's in our tests, it told rightly whether a magnet has a net moment or is an antiferromagnet in 40 of 65, gave a net moment to 25 of the 51 antiferromagnets, and gave moments to all 6 that have no magnetic order. Its competing phases and elements may have used any of our builds. Put on one zero, their energies agreed within 0.13 meV per atom in nine of ten, but about one magnetic run in fifty ended in another state."}, "notes": ["The moments are spins alone, and a site's is that within a sphere whose radius is about 0.4 of its atom's shortest bond.", "A label such as Eu1 counts that element's sites, in the structure's order.", "r²SCAN puts Eu's filled 4f levels too high, which narrows the gap of a compound of divalent Eu or closes it, and its volume can be 5% too small. It also binds trivalent Eu too weakly, by about 0.6 eV for each Eu atom beyond its usual error, in our test against measurement.", "Beside the open 4f shell of trivalent Ce, Eu or Yb, the gap in r²SCAN usually opens at the 4f levels, and was 4 to 8 times too narrow in our tests on five oxides."], "caution": "Some of these results are doubtful; see the notes after them.", "values": {"magnetic_order": "ferromagnetic", "kind_of_order_is_decided_in_this_method": false, "net_moment_μB_per_formula_unit": 25.0, "magnetisation_T": 1.37, "site_moments_μB": {"Eu1": 5.99, "Eu2": 5.99, "Gd": 6.85, "O1": -0.16, "O2": -0.09, "O3": -0.13}, "list_of_orders": [{"order": "parallel spins", "energy_meV_per_magnetic_atom": 0}, {"order": "spins opposed in none of the Eu2–Gd pairs at 3.65 Å, none of the Eu1–Eu1 pairs at 3.93 Å and all of the Eu1–Eu2 pairs at 5.28 Å", "energy_meV_per_magnetic_atom": 0.6}, {"order": "Eu opposed to Gd (spins opposed in all of the Eu2–Gd pairs at 3.65 Å, none of the Eu1–Eu1 pairs at 3.93 Å and none of the Eu1–Eu2 pairs at 5.28 Å)", "energy_meV_per_magnetic_atom": 1.2}]}, "structure": {"cell": {"a": 3.93, "b": 7.859, "c": 6.88}, "sites": [["Eu", "1a", 0, 0, 0], ["Eu", "2h", 0.5, 0.2498, 0.3474], ["Gd", "1b", 0, 0.5, 0.0042], ["O", "1c", 0.5, 0, 0.1739], ["O", "1d", 0.5, 0.5, 0.1717], ["O", "2g", 0, 0.2502, 0.1729], ["Cl", "1a", 0, 0, 0.5426], ["Cl", "1b", 0, 0.5, 0.5421], ["Cl", "2h", 0.5, 0.2523, 0.8069]], "relaxed_in": "r²SCAN", "starting_structure": "a guess, made by putting other elements into another crystal's structure, and relaxing or resizing it with learned potentials"}, "ground_state": {"method": "r²SCAN", "program": "dft", "energy_above_hull_meV_per_atom": 1}, "notes_on_the_results": {"notes": ["By their coarse meshes of k-points, the list's energies can be several meV off.", "Its Eu has a moment of about 6 μB, which marks it as trivalent, or nearly so. The real trivalent ion has no moment in its ground state, since its orbital moment, which is left out here, cancels its spin. r²SCAN also puts its one empty majority-spin 4f level at or just above the Fermi level, which closes any real gap or makes it far too narrow.", "The magnetic order is undecided, since the lowest states are too close to rank with confidence. One of them has opposed spins and no net moment, and the values are for another.", "This is the lowest state found from 23 collinear starts. The list's distances and energies, per Eu or Gd atom, are from rougher runs with fewer k-points, on the structure relaxed from parallel spins. With the full k-points, and relaxed only where that promised a gain, the best other state lies 0.6 meV per Eu or Gd atom higher. The list leaves out further states, from +1.5 up."]}}